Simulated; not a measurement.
{"formula": "Pt3Cd2Ga", "space_group": "R-3m", "property": "orbital make-up of the electronic states", "method": {"name": "r²SCAN, with Löwdin's projections of the states", "program": "our DFT code", "known_error": "In our tests on 61 crystals, our DFT code and VASP agreed within 0.05 eV on a centre and 1 point on a share nine times in ten, but another choice of orbitals often changes a share by 10 to 60% of itself, and typically moves a centre by 0.1 eV, or by 0.3 for an early metal's d and 0.7 for a metal's p."}, "notes": ["Our DFT code projects the states on free atoms' orbitals, made orthogonal by Löwdin's method, and our own script averages over energy, so counts and shares are approximate.", "A shell's centre is the mean energy of the middle 80% of its filled states, over all its element's atoms, and its marks are the means around their 10% and 90% points. Its count includes its share of the bonds, so a formally empty shell has one too.", "In our tests against measurement (in arXiv:1505.05245 and arXiv:2007.11150), r²SCAN put the d states of Zn and Cd 1.6 to 3.2 eV too high.", "Energies are from the Fermi level, and states are counted down to −12 eV, or −17 for Cd 4d, Ga 4s and Ga 4p. A shell may have gaps between its marks, so its centre is a mean and needn't be a level. Weight in a distant band can pull a mark far out, and the centre too.", "Densities of states are of both spins, and are converged to about 5%, except beside narrow peaks and in dips. Those at the Fermi level are averaged over about 0.1 eV, so beside a steep edge they take in its tail.", "These states are calculated without spin–orbit coupling, which would split Pt 5d."], "caution": "Some of these results are doubtful; see the notes after them.", "structure": {"cell": {"a": 5.517, "c": 11.689}, "sites": [["Pt", "9d", 0.5, 0, 0.5], ["Cd", "6c", 0, 0, 0.3773], ["Ga", "3a", 0, 0, 0]], "relaxed_in": "r²SCAN", "starting_structure": "a calculated one from the Alexandria database"}, "values": {"filled_shells": {"Pt 5d": {"electrons_per_atom": 9.2, "centre_eV": -3.19, "lower_mark_eV": -5.5, "upper_mark_eV": -1.3}, "Cd 4d": {"electrons_per_atom": 10.0, "centre_eV": -8.96, "lower_mark_eV": -9.4, "upper_mark_eV": -8.4}, "Ga 4s": {"electrons_per_atom": 1.3, "centre_eV": -7.21, "lower_mark_eV": -9.8, "upper_mark_eV": -1.3}, "Ga 4p": {"electrons_per_atom": 2.4, "centre_eV": -4.41, "lower_mark_eV": -7.4, "upper_mark_eV": -0.8}}, "states_at_the_fermi_level_per_eV_per_atom": 0.23, "mean_states_per_eV_per_atom_in_ranges_from_the_fermi_level": {"−1.5 to 0 eV": 0.51, "−0.3 to 0 eV": 0.3, "0 to 0.3 eV": 0.18, "0 to 1.5 eV": 0.26}, "shares_at_the_fermi_level_percent": {"Pt 5d": 39, "Ga 4p": 17, "Ga 4s": 4, "Cd 4d": 1, "the rest": 40}, "states_at_the_fermi_level_per_eV_per_atom_of_its_element": {"Pt 5d": 0.18, "Cd 4d": 0.005, "Ga 4s": 0.057, "Ga 4p": 0.23}}, "ground_state": {"method": "r²SCAN", "program": "our DFT code", "energy_above_hull_meV_per_atom": 0, "magnetic_order": "none"}, "notes_on_the_results": {"notes": ["Within 1.5 eV of the Fermi level the density of states, per eV and atom and averaged over about 0.1 eV, is highest (1.30) at the lower end of that range. Within 1.5 eV of the Fermi level it is lowest (0.13) at +0.85 eV.", "The rest of the states lies in shells that aren't named, such as most elements' outer s, or in no orbital, as between the atoms. At the Fermi level it is so large that the named shells are a poor description. Most metals' empty p shells aren't projected on, so their neighbours' counts and shares take in part of that weight."]}, "run_times": {"this_property": ["Our DFT code, r²SCAN single point with density of states (6 atoms, 8×8×8 k-mesh, 15×15×15 k-mesh for the density of states): 22 s on 16 vCPUs (Intel Xeon)."]}}